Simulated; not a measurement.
{"formula": "Ni3TeO6", "space_group": "R3", "property": "relaxed structure and ground state", "method": {"name": "PBEsol", "program": "dft", "in_general": "The crystal is relaxed with density functional theory in a plane-wave PAW code, using PBEsol, a GGA functional, with spin. DFT starts from a learned potential's guess (PET-MAD or PET-OMat) where that lies near the starting structure, and from the starting structure too where the guess goes far. A few collinear magnetic orders are tried wherever a moment survives, and the relaxation keeps the starting symmetry unless such an order lowers it. All this is at 0 K, for perfectly ordered crystals, without zero-point energy, spin–orbit coupling, a Hubbard U or long-range dispersion forces."}, "structure": {"cell": {"a": 5.069, "c": 13.741}, "sites": [["Ni", "3a", 0, 0, 0], ["Ni", "3a", 0, 0, 0.2006], ["Ni", "3a", 0, 0, 0.496], ["Te", "3a", 0, 0, 0.6949], ["O", "9b", 0.0279, 0.671, 0.7625], ["O", "9b", 0.0291, 0.3661, 0.2651]], "relaxed_in": "PBEsol", "starting_structure": "a measured one from the Crystallography Open Database", "before_relaxation": {"space_group": "R3", "cell": {"a": 5.109, "c": 13.767}, "sites": [["Ni", "3a", 0, 0, 0], ["Ni", "3a", 0, 0, 0.2017], ["Ni", "3a", 0, 0, 0.4939], ["Te", "3a", 0, 0, 0.6958], ["O", "9b", 0.032, 0.6917, 0.7659], ["O", "9b", 0.04, 0.3702, 0.2718]]}}, "values": {"volume_Å3_per_atom": 10.19, "density_g_per_cm3": 6.51, "formation_energy_eV_per_atom": -0.838, "band_gap_eV": 0.21, "least_direct_gap_eV": 0.36, "magnetic_order": "ferrimagnetic", "net_spin_moment_μB_per_formula_unit": 2.0, "largest_atomic_spin_moment_μB": 1.45}, "measured": ["Measured at 292 K: a = 5.109 Å and c = 13.767 Å (Becker and Berger, Acta Crystallographica E, 2006; COD 2211031). The relaxed volume is 1.8% smaller. In the measured cell, the relaxed fractional coordinates put every atom within 0.10 Å of its measured place. One Te atom's 6 nearest O in the measured crystal lie at a mean of 1.94 Å, and in the relaxed one the same atoms lie at a mean of 2.00 Å. Either the calculation or the measurement may be at fault, since published coordinates are often much less sure than the cell."], "notes_on_the_results": {"notes": ["Relaxed Ni₃TeO₆: space group R3, 10 atoms in the primitive cell, 10.19 Å³ per atom, 6.51 g/cm³", "Neighbours: Ni1 has 6 O (3 at 1.99 and 3 at 2.04 Å) [NiO₆ octahedron, angles 83 to 100°]. Ni2 has 6 O (3 at 1.99 and 3 at 2.12 Å) [NiO₆ octahedron, angles 79 to 102°]. Ni3 has 6 O (3 at 2.00 and 3 at 2.08 Å) [NiO₆ octahedron, angles 79 to 101°]. Te has 6 O (3 at 1.97 and 3 at 2.03 Å) [TeO₆ octahedron, angles 82 to 100°]. O1 has 1 Te at 1.97 Å and 3 Ni (1 at 2.00, 1 at 2.04 and 1 at 2.12 Å). O2 has 3 Ni (2 at 1.99 and 1 at 2.08 Å) and 1 Te at 2.03 Å. The shortest Ni–Ni distance is 2.76 Å.", "Formation energy: −0.838 eV per atom, from ferromagnetic fcc Ni (space group Fm-3m), trigonal Te (space group P3_121) and O₂ molecules.", "Magnetism: ferrimagnetic, with a net moment of 2.00 μB per formula unit (μ₀M = 0.229 T). Spins are opposed in all of the Ni1–Ni2 pairs at 2.76 Å and in none of the Ni2–Ni3 pairs at 2.97 Å. The moments within atomic spheres, whose radii are about 0.4 of each atom's shortest bond and so grow with it, are Ni1 −1.28, Ni2 1.45, Ni3 1.38, O1 0.03, O2 0.09 μB.", "This is the lowest state found from 17 collinear starts. On the structure relaxed from parallel spins, rougher runs with fewer k-points give the states these energies in meV per Ni, by the share of pairs that are opposed: this order (all of Ni1–Ni2 at 2.79 Å, none of Ni2–Ni3 at 2.99 Å, all of Ni1–Ni2 at 3.43 Å and all of Ni1–Ni3 at 3.75 Å), −57; none of Ni1–Ni2 at 2.79 Å, none of Ni2–Ni3 at 2.99 Å, all of Ni1–Ni2 at 3.43 Å and all of Ni1–Ni3 at 3.75 Å, −51; none of Ni1–Ni2 at 2.79 Å, all of Ni2–Ni3 at 2.99 Å, none of Ni1–Ni2 at 3.43 Å and all of Ni1–Ni3 at 3.75 Å, −40; parallel, 0. With each relaxed and with the full k-points, this state lies 73 meV per Ni below parallel spins. The list leaves out further states, from −40 up.", "Band gap (PBEsol): 0.21 eV, from the top of the valence bands at a point near k = (0, 0, 1.16) in the minority spin to the bottom of the conduction bands at Γ in the other. The least direct gap within one spin is 0.36 eV, at a point near k = (0, 0, 0.09). Here k is in the reciprocal axes of the conventional cell."]}, "run_times": {"this_calculation": ["PBEsol single point, 14 runs: from 6 s (10 atoms, 5×5×5 k-mesh, light settings) to 31 s (10 atoms, 8×8×8 k-mesh, spin-polarised) on 4 vCPUs (Intel Xeon), summing to 3.1 min.", "PBEsol single point, 8 runs (20 atoms, 64 k-points, spin-polarised, light settings): 5 to 14 s each on 16 vCPUs (AMD EPYC), summing to 66 s.", "PBEsol relaxation, 3 runs (spin-polarised): from 6 s (10 atoms, 6×6×6 k-mesh, 6 steps) to 19 s (20 atoms, 108 k-points, 5 steps) on 16 vCPUs (AMD EPYC), summing to 34 s.", "PBEsol single point with band energies (10 atoms, 432 k-points, bands at 248 k-points, spin-polarised): 10 s on 16 vCPUs (AMD EPYC).", "PBEsol single point with band energies, 2 runs (10 atoms, 432 k-points, spin-polarised): 23 s (bands at 7 k-points) and 24 s (bands at 10 k-points) on 4 vCPUs (Intel Xeon).", "Together these used 45 vCPU-minutes."]}}